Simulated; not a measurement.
{"formula": "Ca2Au12Zn5", "space_group": "R-3m", "property": "optical response and colour of a metal", "method": {"name": "r²SCAN", "program": "dft", "known_error": "In our tests on 21 metals, its reflectance near 633 nm missed the measured one by 4 percentage points in the median, but by 19 to 28 in copper, TiN and AuAl₂, and in an earlier test by 38 in VN."}, "notes": ["The spectrum is that of independent particles, without local fields or spin–orbit coupling. The free electrons' damping isn't calculated, but taken as 0.1 eV. The transitions between bands are smeared by 0.1 eV, and their lifetimes, which would smooth peaks and dips, are left out.", "A reflectance is a flat surface's at normal incidence, and the colour is that of its mirror reflection in daylight. They and ε are means over polarisations. The film is free-standing and has that mean ε, and the sunlight is AM1.5G. The sphere is far smaller than the wavelength, and a value for a range is a mean over photon energy.", "r²SCAN puts the filled d bands of Au too high, so any transitions from them begin too low, in a true metal by some tenths of an eV.", "The lowest plasmon is taken as the first energy at which ε₁ rises through zero with an ε₂ under 2, or under 5 if that zero is sharp."], "values": {"unscreened_plasma_energy_of_free_electrons_eV": 5.23, "least_unscreened_plasma_energy_over_polarisations_eV": 4.96, "polarisation_of_plasmon_and_onset": "along c", "lowest_plasmon_eV": null, "interband_onset_eV": null, "reflectance_percent": {"450 nm": 61, "550 nm": 77, "633 nm": 81, "650 nm": 81}, "permittivity_at_633_nm": {"ε1": -17, "ε2": 9.6}, "interband_ε2": {"0.5 eV": 124, "0.75 eV": 72, "1 eV": 42, "1.25 eV": 30, "1.5 eV": 19, "2 eV": 8.9, "3 eV": 5.2, "5 eV": 5.3}, "plasmonic_quality_−ε1/ε2_at_633_nm": 1.8, "colour_CIELAB": {"L*": 90, "a*": -2, "b*": 11, "C*": 12}, "sunlight_absorbed_by_an_opaque_piece_percent": 22, "daylight_through_a_10_nm_film_percent": 38, "width_of_hyperbolic_range_eV": 0.0, "absorption_of_a_small_sphere_in_water_um2_per_um3": {"400 to 700 nm": 29, "700 to 1350 nm": 2.3}, "mean_interband_ε2_from_800_to_2500_nm": 52}, "structure": {"cell": {"a": 9.329, "c": 13.951}, "sites": [["Ca", "6c", 0, 0, 0.3488], ["Au", "18f", 0.3061, 0, 0], ["Au", "18h", 0.1556, 0.8444, 0.1805], ["Zn", "6c", 0, 0, 0.0963], ["Zn", "9d", 0.5, 0, 0.5]], "relaxed_in": "r²SCAN", "starting_structure": "a calculated one from the Alexandria database"}, "ground_state": {"method": "r²SCAN", "program": "dft", "energy_above_hull_meV_per_atom": 57, "magnetic_order": "none"}, "notes_on_the_results": {"notes": ["The free electrons' plasma energy is 5.23 eV (5.0 across c and 5.7 along c). The plasmon is given for light polarised along c, where the crystal conducts best. That polarisation's ε₁ first rises through zero at 6.92 eV, but with an ε₂ of 2.7 that is too damped to count as a plasmon. With such a loss a zero counts only if its width is under a fifth of its energy, and this one's width is 3.92 eV. That polarisation has no plasmon up to 22 eV.", "Up to 8 eV, the mean ε₂ of the transitions between bands has a local peak of 6.5 at 4.3 eV. For light polarised along c, the ε₂ of the transitions between bands is already over 1 at 0.3 eV, the lowest energy that is looked at, so no onset is given.", "At 633 nm, depending on the polarisation, it reflects 78% across c and 85% along c, a contrast of 6 points by the unrounded values.", "Between 0.5 and 5 eV, a small sphere of it in water absorbs with its most prominent peak at 3.28 eV, where its cross-section for each volume is 71 μm² per μm³ and ε is −2.9 + 4.8i for the polarisation that absorbs most. By 5 eV that cross-section has risen further, to 90. The sphere's plasmon needs ε₁ near −3.5 and a small ε₂.", "From 6.93 eV to 7.56 eV, ε₁ is negative for one polarisation and positive for another, and that is the widest of several such stretches. But to count as hyperbolic it has to be larger in size than ε₂ in both, and no such range is 0.05 eV wide. Within that stretch it comes nearest at 7.17 eV, where ε is −0.19 + 3.2i across c and 0.17 + 2.9i along c."]}, "run_times": {"this_property": ["r²SCAN single point with independent-particle optics (19 atoms, 175 k-points, 268 bands, k·p interpolation between the k-points): 7.8 min on 4 vCPUs (Intel Xeon)."]}}